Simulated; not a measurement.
{"formula": "K3NiF6", "space_group": "I4/m", "property": "Bader charges", "method": {"name": "r²SCAN+U (U = 2.4 eV on Ni), with Bader's analysis of the density", "program": "our DFT code", "known_error": "In our tests on over 100 crystals, our DFT code's and VASP's mean charges of an element differed by 0.01 e in the median, and by about 0.3 e at most, in perchlorates, where our DFT code's match a calculation with all the electrons."}, "notes": ["Sites are numbered by element in the order of the structure's list, and are given only where an element's atoms differ by 0.05 e or more.", "A Bader charge is not an oxidation state: in a salt it's usually smaller, and in an alloy it also counts how the atoms share the space.", "Our own script averages the atoms' charges, and gives any maximum of the density on a bond between two like atoms of a non-metal or metalloid to those atoms.", "The remaining notes are on the crystal's structure and ground state.", "In our tests on five chlorides and bromides, the gap in r²SCAN with a U was up to 1.5 eV too narrow. We have tested no fluoride, whose gap may be several eV too narrow.", "r²SCAN+U can choose the wrong magnetic order, or give one to a crystal that really has none."], "structure": {"cell": {"a": 5.874, "c": 9.064}, "sites": [["K", "2a", 0, 0, 0], ["K", "4d", 0, 0.5, 0.25], ["Ni", "2b", 0, 0, 0.5], ["F", "4e", 0, 0, 0.2778], ["F", "8h", 0.2201, 0.3695, 0]], "relaxed_in": "r²SCAN+U (U = 2.4 eV on Ni)", "starting_structure": "a calculated one from the Open Quantum Materials Database"}, "values": {"mean_charges_e": {"K": 0.9, "Ni": 1.74, "F": -0.74}, "charges_of_unlike_sites_e": {"F1": -0.81, "F2": -0.7}, "mean_basin_volumes_Å3": {"K": 19.3, "Ni": 7.0, "F": 15.2}}, "ground_state": {"method": "r²SCAN+U", "program": "our DFT code", "energy_above_hull_meV_per_atom": 3, "magnetic_order": "antiferromagnetic"}, "run_times": {"this_property": ["Our DFT code, r²SCAN+U single point with Bader charges (20 atoms, 128 k-points, spin-polarised): 33 s on 16 vCPUs (AMD EPYC)."]}}